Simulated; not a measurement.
{"material": "amorphous Hf₀.₆Tb₀.₄O₁.₈ on monolayer WSe₂", "family": "amorphous insulators on monolayer channels", "design": {"channel": "WSe2", "host": "Hf", "guest": "Tb", "share": 0.4, "nitrogen": 0}, "what": "one cell of amorphous Hf₀.₆Tb₀.₄O₁.₈", "formula": "Hf21Tb14O63", "method": "Quenched from the melt with the learned potential PET-MAD, which also gave the vibrations, and relaxed with its cell in r²SCAN (our DFT code). The gap with vibrations is from one snapshot, so its difference from the gap at rest is noisy. A gap is at Γ. It passes over one filled level for every 20 anions, and up to as many empty ones that are spread over fewer than ten atoms. The optical permittivity is from r²SCAN in VASP.", "check_against_measurements": {"summary": "This method failed its check, against 20 barriers for holes by photoemission on MoS₂ and WS₂ of one or more layers. A change of insulator was 1.31 eV off (root mean square), where 0.5 was allowed and predicting no change gives 1.28. The values were 1.0 eV off, and the worst, one each of TiO₂ and ZnO, 2.5 eV. Three changes of channel on silica were 0.95 eV off, against 0.57. Six conduction edges by internal photoemission were from 0.4 eV too low to 1.4 eV too high. These figures are from before hydrogen was tethered to the anions in the melt. The channel's gap, which the barrier for electrons subtracts, is unchecked, as are the density, the permittivity and the bonds.", "properties": {}}, "known_limit": "Where our DFT code holds a lanthanide's 4f shell in the core, it uses pslibrary's PAW files with an added f projector. That projector was set by agreement with VASP, so a repeat in VASP isn't wholly independent.", "caveats": ["The learned potential treated Tb as Y. DFT has Tb with its 4f shell in the core, so the edges leave out any 4f levels.", "By our own rule, a cell is partly crystallised if its cations' strongest Bragg peak is over half a perfect crystal's. Glassy ones have 0.15 to 0.4 of it, and some lie between.", "The hybrid's gaps of these glasses can miss those of real films by about 2 eV either way. Silica's is 9.9 eV against a measured 8.9 (Afanas'ev and Stesmans, 2000)."], "quench_ps": 13.8, "partly_crystallised": false, "density_g_cm3": 8.126, "optical_permittivity_zz": 3.821, "gap_ev": {"r2scan": 4.499, "hse06": 5.541, "dielectric_dependent_pbe0": 6.395, "dielectric_dependent_pbe0_with_vibrations": 5.955}, "cations": {"Hf": {"anions_around": 6.0, "median_bond_angstrom": 2.089}, "Tb": {"anions_around": 6.5, "median_bond_angstrom": 2.314}}, "largest_force_left_ev_angstrom": 0.024, "structure_from_learned_potential": {"lattice_angstrom": [[11.254, 0.0, 0.0], [0.0, 11.254, 0.0], [0.0, 0.0, 11.254]], "sites_fractional": [["Hf", 0.3975, 0.6851, 0.2684], ["O", 0.9852, 0.4508, 0.3737], ["O", 0.7533, 0.2002, 0.7207], ["O", 0.2328, 0.3384, 0.4191], ["Hf", 0.9123, 0.2689, 0.7447], ["Tb", 0.9735, 0.4206, 0.1796], ["Tb", 0.0023, 0.9681, 0.6259], ["Hf", 0.1537, 0.246, 0.543], ["O", 0.474, 0.3262, 0.5848], ["O", 0.1497, 0.5599, 0.8851], ["O", 0.8717, 0.9598, 0.4774], ["Hf", 0.6348, 0.3262, 0.2771], ["O", 0.374, 0.8079, 0.3959], ["O", 0.2924, 0.1508, 0.6083], ["O", 0.4423, 0.9703, 0.0592], ["Tb", 0.1581, 0.2488, 0.9847], ["Hf", 0.2613, 0.7284, 0.5481], ["O", 0.1536, 0.4183, 0.0949], ["Hf", 0.3043, 0.5327, 0.7705], ["Tb", 0.9672, 0.7779, 0.1601], ["O", 0.6631, 0.676, 0.9401], ["O", 0.9175, 0.9765, 0.2628], ["O", 0.3711, 0.5806, 0.6135], ["O", 0.2387, 0.3683, 0.6937], ["Tb", 0.7317, 0.0137, 0.339], ["Hf", 0.8271, 0.781, 0.4987], ["O", 0.104, 0.626, 0.5578], ["O", 0.2882, 0.8625, 0.9003], ["Tb", 0.4752, 0.4506, 0.0119], ["Hf", 0.7326, 0.5527, 0.0457], ["Hf", 0.5318, 0.817, 0.4901], ["O", 0.4597, 0.3149, 0.3346], ["O", 0.2893, 0.1353, 0.1421], ["O", 0.1457, 0.8709, 0.5235], ["Hf", 0.6778, 0.622, 0.3107], ["Hf", 0.0718, 0.6053, 0.3905], ["O", 0.8043, 0.9632, 0.7926], ["Hf", 0.9335, 0.09, 0.1302], ["O", 0.558, 0.2551, 0.1211], ["O", 0.983, 0.7667, 0.3691], ["Hf", 0.9744, 0.5168, 0.8504], ["O", 0.0312, 0.2332, 0.1649], ["O", 0.086, 0.0654, 0.0041], ["O", 0.3495, 0.52, 0.1825], ["O", 0.3488, 0.3146, 0.0298], ["Tb", 0.4934, 0.162, 0.4854], ["Tb", 0.377, 0.9607, 0.7588], ["O", 0.8107, 0.6454, 0.183], ["O", 0.9062, 0.796, 0.6499], ["O", 0.9007, 0.5034, 0.0072], ["O", 0.6729, 0.7733, 0.6052], ["O", 0.0796, 0.6079, 0.2024], ["Tb", 0.7603, 0.7742, 0.784], ["O", 0.4308, 0.412, 0.8198], ["Tb", 0.2429, 0.9386, 0.0795], ["Hf", 0.1276, 0.7586, 0.8535], ["O", 0.0685, 0.9114, 0.7982], ["O", 0.6003, 0.1449, 0.9293], ["O", 0.1146, 0.7518, 0.0293], ["O", 0.0876, 0.0994, 0.4639], ["O", 0.5198, 0.6261, 0.4057], ["O", 0.7595, 0.1175, 0.1625], ["O", 0.5638, 0.9839, 0.4499], ["O", 0.9818, 0.2993, 0.583], ["O", 0.9467, 0.6924, 0.8494], ["Hf", 0.7194, 0.2465, 0.0273], ["O", 0.3173, 0.751, 0.1265], ["Hf", 0.2138, 0.5938, 0.0715], ["Hf", 0.3856, 0.2633, 0.7272], ["O", 0.611, 0.5021, 0.1756], ["Hf", 0.4362, 0.1452, 0.0315], ["O", 0.6689, 0.4058, 0.9575], ["Hf", 0.059, 0.942, 0.3769], ["O", 0.8695, 0.4554, 0.7183], ["O", 0.2578, 0.6117, 0.3908], ["O", 0.4064, 0.837, 0.6162], ["Tb", 0.2868, 0.3209, 0.2256], ["O", 0.2391, 0.7068, 0.73], ["O", 0.7865, 0.3509, 0.1646], ["Tb", 0.4838, 0.7861, 0.9963], ["O", 0.3429, 0.1439, 0.8705], ["O", 0.1326, 0.9028, 0.2297], ["O", 0.8671, 0.1658, 0.9539], ["O", 0.5094, 0.1087, 0.6847], ["O", 0.3678, 0.6036, 0.9418], ["O", 0.6674, 0.193, 0.3905], ["O", 0.8209, 0.6142, 0.4443], ["Hf", 0.9533, 0.0112, 0.8884], ["O", 0.9049, 0.9224, 0.0339], ["O", 0.6886, 0.4475, 0.393], ["Hf", 0.6513, 0.0653, 0.7835], ["O", 0.5493, 0.7231, 0.1826], ["O", 0.5589, 0.9066, 0.8294], ["Tb", 0.4008, 0.4614, 0.4687], ["O", 0.0103, 0.122, 0.7452], ["O", 0.6929, 0.8043, 0.3675], ["Tb", 0.8477, 0.4377, 0.5117], ["O", 0.0268, 0.3403, 0.8677]]}, "structure_after_r2scan": {"lattice_angstrom": [[11.137, -0.065, -0.14], [-0.065, 10.966, 0.385], [-0.14, 0.385, 11.697]], "sites_fractional": [["Hf", 0.3885, 0.7106, 0.2876], ["O", 0.9979, 0.4202, 0.3828], ["O", 0.7352, 0.1819, 0.6726], ["O", 0.2443, 0.3415, 0.4037], ["Hf", 0.9102, 0.2408, 0.738], ["Tb", 0.9823, 0.4094, 0.1875], ["Tb", 0.0385, 0.9065, 0.6565], ["Hf", 0.147, 0.2356, 0.5149], ["O", 0.4709, 0.333, 0.5966], ["O", 0.1127, 0.579, 0.8212], ["O", 0.9074, 0.9397, 0.4923], ["Hf", 0.6427, 0.3545, 0.2666], ["O", 0.387, 0.8387, 0.4022], ["O", 0.2581, 0.1305, 0.6285], ["O", 0.444, 0.987, 0.0725], ["Tb", 0.1629, 0.2631, 0.9858], ["Hf", 0.2859, 0.7537, 0.5454], ["O", 0.1708, 0.4207, 0.1038], ["Hf", 0.2305, 0.5164, 0.7025], ["Tb", 0.9685, 0.7686, 0.173], ["O", 0.6013, 0.6568, 0.9459], ["O", 0.9039, 0.9512, 0.2712], ["O", 0.3659, 0.5927, 0.6183], ["O", 0.2228, 0.3619, 0.6304], ["Tb", 0.7558, 0.036, 0.3445], ["Hf", 0.8416, 0.7574, 0.5116], ["O", 0.1323, 0.6108, 0.5783], ["O", 0.3017, 0.8773, 0.9138], ["Tb", 0.4695, 0.4886, 0.9419], ["Hf", 0.7449, 0.545, 0.0269], ["Hf", 0.5554, 0.8274, 0.4817], ["O", 0.487, 0.3281, 0.3511], ["O", 0.2853, 0.1547, 0.1276], ["O", 0.1594, 0.8804, 0.5079], ["Hf", 0.6644, 0.6446, 0.2759], ["Hf", 0.0674, 0.5895, 0.4142], ["O", 0.7843, 0.9405, 0.8104], ["Hf", 0.9662, 0.0623, 0.1376], ["O", 0.5826, 0.2283, 0.1452], ["O", 0.9958, 0.7555, 0.372], ["Hf", 0.9453, 0.5042, 0.8355], ["O", 0.0282, 0.2327, 0.1327], ["O", 0.0794, 0.0688, 0.989], ["O", 0.3453, 0.5366, 0.233], ["O", 0.3912, 0.3455, 0.0457], ["Tb", 0.5856, 0.1904, 0.5334], ["Tb", 0.3753, 0.9539, 0.7455], ["O", 0.8053, 0.6522, 0.1624], ["O", 0.9003, 0.7658, 0.6698], ["O", 0.9197, 0.4711, 0.0034], ["O", 0.677, 0.7497, 0.595], ["O", 0.0778, 0.5954, 0.2306], ["Tb", 0.7067, 0.7613, 0.7825], ["O", 0.3535, 0.4145, 0.8056], ["Tb", 0.2431, 0.9632, 0.0779], ["Hf", 0.1798, 0.7456, 0.8784], ["O", 0.0399, 0.8546, 0.8436], ["O", 0.5968, 0.1584, 0.9345], ["O", 0.1014, 0.7246, 0.0341], ["O", 0.0886, 0.1188, 0.4041], ["O", 0.5223, 0.6389, 0.402], ["O", 0.7961, 0.1211, 0.1582], ["O", 0.6003, 0.0046, 0.4626], ["O", 0.9851, 0.2677, 0.5812], ["O", 0.8173, 0.6238, 0.8732], ["Hf", 0.7281, 0.2418, 0.0342], ["O", 0.3009, 0.7737, 0.1477], ["Hf", 0.2168, 0.5971, 0.1145], ["Hf", 0.3611, 0.2543, 0.7171], ["O", 0.604, 0.5141, 0.1629], ["Hf", 0.4458, 0.1656, 0.0327], ["O", 0.6599, 0.4037, 0.9544], ["Hf", 0.0536, 0.9457, 0.38], ["O", 0.8565, 0.4211, 0.7073], ["O", 0.2561, 0.6408, 0.4051], ["O", 0.4403, 0.839, 0.6137], ["Tb", 0.3205, 0.3254, 0.2288], ["O", 0.227, 0.7977, 0.7115], ["O", 0.786, 0.3695, 0.1515], ["Tb", 0.4748, 0.8024, 0.0096], ["O", 0.3358, 0.1668, 0.881], ["O", 0.1081, 0.945, 0.2123], ["O", 0.8272, 0.1592, 0.8987], ["O", 0.5013, 0.1156, 0.7049], ["O", 0.3215, 0.6298, 0.9651], ["O", 0.7287, 0.2349, 0.3972], ["O", 0.8986, 0.5891, 0.4969], ["Hf", 0.9409, 0.9883, 0.8916], ["O", 0.8998, 0.919, 0.0477], ["O", 0.7114, 0.485, 0.3676], ["Hf", 0.6566, 0.0723, 0.8044], ["O", 0.5389, 0.7507, 0.1913], ["O", 0.5527, 0.9084, 0.8383], ["Tb", 0.395, 0.4665, 0.4657], ["O", 0.996, 0.0777, 0.7411], ["O", 0.7122, 0.8021, 0.373], ["Tb", 0.8461, 0.3996, 0.4984], ["O", 0.0296, 0.3293, 0.8437]]}, "run_times": ["r²SCAN and HSE06 on the channel in our DFT code, 2 runs (3 to 12 atoms): 24 to 45 s each on 16 vCPUs (AMD EPYC, Intel Xeon).", "melt, quench and vibrations of the glass with PET-MAD, 6 runs (98 atoms): 1,477 to 5,778 s each on 4 vCPUs (AMD EPYC).", "r²SCAN relaxation of the glass in our DFT code, 6 runs (98 atoms): 142 to 826 s each on 16 vCPUs (AMD EPYC, Intel Xeon).", "levels of the glass in our DFT code, once with HSE06 and twice with dielectric-dependent PBE0, 6 runs (98 atoms): 425 to 675 s each on 16 vCPUs (AMD EPYC).", "melt and quench of the film with PET-MAD, 16 runs (124 atoms): 1,790 to 3,581 s each on 4 vCPUs (AMD EPYC).", "relaxation of the sheet on the film with PET-MAD and D3, 16 runs (160 atoms): 363 to 1,003 s each on 4 vCPUs (AMD EPYC).", "r²SCAN+rVV10 relaxation of the stack in our DFT code, 16 runs (160 atoms): 100 to 178 s each on 16 vCPUs (AMD EPYC, Intel Xeon)."]}